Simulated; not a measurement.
{"formula": "SnV3O8", "space_group": "Cm", "property": "dielectric response", "method": {"name": "r²SCAN+U (U = 1 eV on V) finite displacements for the vibrations and the Born charges, by forces and Berry phases, and HSE06 perturbation theory for the electronic permittivity, at 0 K, in its magnetic order", "program": "dft", "known_error": "In our tests of this method on magnetic insulators in which HSE06 gave a value, most of them with a U, the electronic permittivity was typically 5% from the measured one (12 crystals, whose mean errors reached 10%), and the static one typically 7% (15, many measured at room temperature, whose mean errors reached 21%)."}, "notes": ["Perturbation theory here doesn't take r²SCAN with spin, so the electronic permittivity is HSE06's, on the same structure.", "The indices and the reflectance, at normal incidence, hold well below the gap and above the vibrations, and the polarisability is by Clausius and Mossotti's relation. A single permittivity is a mean over directions, and the single index and the reflectance follow from the mean electronic permittivity. The principal indices are listed lowest first, and the birefringence is their spread.", "Tensors have x along a and y in the plane of a and b, and a Born tensor is that of the atom at its site's listed position, with a row for each direction of the field. An element's sites are numbered in the structure's order.", "The listed frequencies are harmonic, at Γ and transverse, with each degenerate set given once. Stability away from Γ wasn't calculated.", "The static permittivity is for a cell that keeps its shape, so it leaves out any part from a piezoelectric strain.", "The values leave out spin–orbit coupling.", "The remaining notes are on the crystal's structure and ground state.", "Another structure of this formula, one from Alexandria in space group P2, lies 34 meV per atom below the crystal.", "r²SCAN+U can choose the wrong magnetic order, or give one to a crystal that really has none.", "A U can give moments to a compound with one d electron that really has none, as it does the metal SrVO₃, and VO₂, whose ions really pair."], "caution": "Some of these results are doubtful; see the notes after them.", "values": {"static_permittivity": 23.4, "electronic_permittivity": 5.29, "ionic_permittivity": 18.1, "refractive_index": 2.3, "principal_refractive_indices": [2.136, 2.311, 2.443], "birefringence": 0.307, "reflectance_below_the_gap": 0.155, "electronic_polarisability_Å3_per_formula_unit": 20.5, "static_permittivity_tensor": [[9.93, 0, -0.11], [0, 47.6, 0], [-0.11, 0, 12.8]], "electronic_permittivity_tensor": [[4.65, 0, 0.35], [0, 5.34, 0], [0.35, 0, 5.87]], "born_charges_e": [{"site": "Sn", "mean": 4.92, "tensor": [[4.86, 0, -0.31], [0, 4.08, 0], [0.64, 0, 5.8]]}, {"site": "V1", "mean": 4.02, "tensor": [[2.17, 0, -0.05], [0, 5.82, 0], [-1.97, 0, 4.05]]}, {"site": "V2", "mean": 4.28, "tensor": [[3.91, 0, -0.05], [0, 6.71, 0], [0.21, 0, 2.21]]}, {"site": "V3", "mean": 3.63, "tensor": [[3.71, 0, 0.37], [0, 3.39, 0], [1.52, 0, 3.78]]}, {"site": "O1", "mean": -2.74, "tensor": [[-0.92, 0, -0.32], [0, -1.23, 0], [0.1, 0, -6.06]]}, {"site": "O2", "mean": -2.13, "tensor": [[-3.45, 0, -0.03], [0, -1.31, 0], [0.84, 0, -1.62]]}, {"site": "O3", "mean": -0.51, "tensor": [[-1.22, 0, 0.57], [0, -0.91, 0], [0.84, 0, 0.6]]}, {"site": "O4", "mean": -2.05, "tensor": [[-0.7, 0, -0.4], [0, -0.86, 0], [-0.56, 0, -4.59]]}, {"site": "O5", "mean": -2.33, "tensor": [[-2.52, 0, 0.1], [0, -2.77, 0], [-0.35, 0, -1.7]]}, {"site": "O6", "mean": -2.18, "tensor": [[-2.07, 0, 0.09], [0, -4.3, 0], [-0.09, 0, -0.17]]}, {"site": "O7", "mean": -2.94, "tensor": [[-1.89, 0, -0.11], [0, -5.47, 0], [-0.93, 0, -1.46]]}, {"site": "O8", "mean": -1.97, "tensor": [[-1.91, 0, 0.15], [0, -3.16, 0], [-0.25, 0, -0.84]]}], "infrared_active_frequencies_cm-1": [118, 122, 123, 159, 178, 181, 209, 229, 243, 251, 269, 283, 292, 326, 329, 348, 359, 386, 401, 450, 454, 455, 462, 469, 479, 522, 536, 561, 607, 813, 832, 895, 907], "permittivity_that_each_adds": [0.02, 0.25, 9.15, 0.15, 0.3, 2.03, 0.01, 0.14, 0.1, 0.35, 0.05, 0.03, 0.06, 0.09, 0.82, 0.22, 0.08, 0.34, 0.38, 0.07, 1.88, 0.09, 0.0, 0.43, 0.24, 0.05, 0.13, 0.01, 0.01, 0.16, 0.03, 0.03, 0.44], "other_optical_frequencies_cm-1": [], "highest_polar_longitudinal_frequency_cm-1": 1025}, "structure": {"cell": {"a": 12.307, "b": 3.791, "c": 6.545, "beta": 106.84}, "sites": [["Sn", "2a", 0, 0, 0], ["V", "2a", 0.0944, 0, 0.5821], ["V", "2a", 0.2945, 0, 0.9744], ["V", "2a", 0.3952, 0, 0.563], ["O", "2a", 0.0702, 0, 0.3142], ["O", "2a", 0.1415, 0, 0.9175], ["O", "2a", 0.2566, 0, 0.6703], ["O", "2a", 0.337, 0, 0.3041], ["O", "2a", 0.4577, 0, 0.9442], ["O", "2a", 0.5587, 0, 0.5998], ["O", "2a", 0.8306, 0, 0.0026], ["O", "2a", 0.938, 0, 0.6419]], "relaxed_in": "r²SCAN+U (U = 1 eV on V)", "starting_structure": "a calculated one from the Alexandria database"}, "ground_state": {"method": "r²SCAN+U", "program": "dft", "energy_above_hull_meV_per_atom": 75, "magnetic_order": "ferromagnetic"}, "notes_on_the_results": {"notes": ["For one entry of the Born tensor of the site V2, r²SCAN+U gives 2.21 e and HSE06 gives 4.27 e. So large a difference is rare in our runs, and either calculation's Born charges may be far off, as may any figure that rests on them.", "Of the 18.1 that the ions add to the mean permittivity, 9.15 comes from the vibration at 123 cm⁻¹ (kinetic energy 67% V, 19% Sn and 14% O), 2.03 from that at 181 cm⁻¹ (50% O, 28% Sn and 22% V) and 1.88 from that at 454 cm⁻¹ (90% O). The lowest vibration that adds 0.1 or more is at 122 cm⁻¹ (55% V, 28% Sn and 17% O), and adds 0.25. The polar vibrations' mean frequency, weighted by what each adds and taken over inverse squares, is 157 cm⁻¹.", "The lowest optical vibration's kinetic energy is 82% V and 11% Sn, and the highest one's 79% O and 21% V.", "Where the gap without exact exchange is narrow or closed, as it is here, HSE06's electronic permittivity can be far off.", "For comparison, the crystal was relaxed again and calculated wholly in PBEsol, with a U of 2.4 eV on V. Its volume there is 0.1% smaller. Its gap on the k-mesh is then 0.47 eV. That gives a mean electronic permittivity of 8.11 and a static one of 24.9, with the lowest vibration at 114 cm⁻¹. That relaxation, and any run in PBEsol with phonons or Berry phases, count in this record's times, but not in its values."]}, "run_times": {"this_property": ["r²SCAN+U finite-difference Γ-point phonons with their ground state (12 atoms, 270 k-points, spin-polarised): 10 min on 16 vCPUs (AMD EPYC).", "r²SCAN+U single point with Berry-phase polarisation, 49 runs (12 atoms, 600 k-points, spin-polarised): 29 to 77 s each on 16 vCPUs (AMD EPYC), summing to 39 min.", "HSE06 single point (12 atoms, 72 k-points, spin-polarised): 5.4 min on 16 vCPUs (AMD EPYC).", "HSE06 DFPT permittivity and Born charges with their ground state (12 atoms, 72 k-points, spin-polarised): 45 min on 32 vCPUs (AMD EPYC).", "PBEsol+U single point, 6 runs (12 atoms, spin-polarised): from 8 s (36 k-points, light settings) to 39 s (288 k-points) on 4 vCPUs (AMD EPYC), summing to 2.0 min.", "PBEsol+U search for the lowest filling of the orbitals, 2 runs (12 atoms, 16 k-points, spin-polarised, light settings): 7 to 21 s each on 4 vCPUs (AMD EPYC).", "PBEsol+U relaxation (12 atoms, 135 k-points, spin-polarised, 7 steps): 17 s on 16 vCPUs (AMD EPYC).", "PBEsol+U single point with band energies, 3 runs (12 atoms, 270 k-points, spin-polarised): from 17 s (bands at 15 k-points) to 31 s (bands at 241 k-points) on 16 vCPUs (AMD EPYC), summing to 69 s.", "PBEsol+U DFPT Γ-point phonons, permittivity and Born charges with their ground state (12 atoms, 270 k-points, further k-points of its own for the field's response, spin-polarised): 3.2 min on 16 vCPUs (AMD EPYC).", "Together these used 40 vCPU-hours."]}}